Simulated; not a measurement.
{"formula": "Sr2AmVO6", "space_group": "Fm-3m", "property": "orbital make-up of the electronic states", "method": {"name": "r²SCAN, with Löwdin's projections of the states", "program": "our DFT code", "known_error": "In our tests on 61 crystals, our DFT code and VASP agreed within 0.05 eV on a centre and 1 point on a share nine times in ten, but another choice of orbitals often changes a share by 10 to 60% of itself, and typically moves a centre by 0.1 eV, or by 0.3 for an early metal's d and 0.7 for a metal's p."}, "notes": ["Our DFT code projects the states on free atoms' orbitals, made orthogonal by Löwdin's method, and our own script averages over energy, so counts and shares are approximate.", "A shell's centre is the mean energy of the middle 80% of its filled states, over all its element's atoms, and its marks are the means around their 10% and 90% points. Its count includes its share of the bonds, so a formally empty shell has one too.", "What a shell has below the lowest energy that is counted, as in the 2s bands of N, O and F, is left out, so its count can be short.", "Energies are from the Fermi level, and states are counted down to −12 eV. A shell may have gaps between its marks, so its centre is a mean and needn't be a level. Weight in a distant band can pull a mark far out, and the centre too.", "In reality the 5f states of Am are much changed by spin–orbit coupling and by correlation, which are left out, so their figures are only a rough guide.", "Densities of states are of both spins, and are converged to about 5%, except beside narrow peaks and in dips. Those at the Fermi level are averaged over about 0.1 eV, so beside a steep edge they take in its tail.", "The rest of the states lies in shells that aren't named, such as most elements' outer s, or in no orbital, as between the atoms. Most metals' empty p shells aren't projected on, so their neighbours' counts and shares take in part of that weight.", "The empty d shell of Sr is projected on for the shares, and not for the counts.", "The d shells of Sr and Am are wide enough to take in part of the neighbours' states, so their weight in the filled states and at the Fermi level can be too high.", "The remaining notes are on the crystal's structure and ground state.", "Nearly all the compounds of Am from which the hull is built are copies of like elements' compounds, so a missing competing phase is likelier than usual.", "A partly filled 5f shell has several states in r²SCAN, and a calculation can end in one that is up to 0.1 eV per atom above the lowest, with another gap and another ranking of the magnetic orders. In our tests against measurement, r²SCAN bound trivalent americium too weakly, by about 0.8 eV for each Am atom, and tetravalent by 0.4. So it can make americium divalent where it really isn't.", "The ground state's moments on americium are the spins alone, without the orbital moments that spin–orbit coupling brings. In trivalent americium, the usual kind, the orbital moment cancels the spin, so americium may really have no moment.", "r²SCAN puts the filled 5f levels of americium too high and the empty ones too low, which can close a gap, and then makes its magnetic order unreliable.", "Without a U, r²SCAN can turn an insulating oxide or halide with moments into a metal.", "r²SCAN can give a metal moments that are too large, or that the real one lacks, and can choose the wrong order."], "caution": "The crystal's structure or ground state is in some doubt; see the notes after the results.", "structure": {"cell": {"a": 8.197}, "sites": [["Sr", "8c", 0.25, 0.25, 0.25], ["Am", "4a", 0, 0, 0], ["V", "4b", 0.5, 0.5, 0.5], ["O", "24e", 0.2687, 0, 0]], "relaxed_in": "r²SCAN", "starting_structure": "a guess, made by putting other elements into another crystal's structure, with its cell estimated from like compounds, by learned potentials and a fit to DFT's volumes"}, "values": {"filled_shells": {"Am 6d": {"electrons_per_atom": 1.5, "centre_eV": -4.77, "lower_mark_eV": -6.1, "upper_mark_eV": -3.1}, "Am 5f": {"electrons_per_atom": 6.1, "centre_eV": -1.42, "lower_mark_eV": -4.0, "upper_mark_eV": -0.3}, "V 3d": {"electrons_per_atom": 2.9, "centre_eV": -4.75, "lower_mark_eV": -6.1, "upper_mark_eV": -0.4}, "O 2p": {"electrons_per_atom": 4.9, "centre_eV": -4.11, "lower_mark_eV": -5.8, "upper_mark_eV": -2.5}}, "states_at_the_fermi_level_per_eV_per_atom": 0.22, "mean_states_per_eV_per_atom_in_ranges_from_the_fermi_level": {"−1.5 to 0 eV": 0.4, "−0.3 to 0 eV": 0.43, "0 to 0.3 eV": 0.33, "0 to 1.5 eV": 0.44}, "shares_at_the_fermi_level_percent": {"Am 5f": 43, "V 3d": 33, "O 2p": 17, "Am 6d": 4, "Sr 4d": 2, "the rest": 3}, "states_at_the_fermi_level_per_eV_per_atom_of_its_element": {"Sr 4d": 0.017, "Am 6d": 0.081, "Am 5f": 0.94, "V 3d": 0.73, "O 2p": 0.061}}, "ground_state": {"method": "r²SCAN", "program": "our DFT code", "energy_above_hull_meV_per_atom": 175, "magnetic_order": "ferromagnetic"}, "notes_on_the_results": {"notes": ["Within 1.5 eV of the Fermi level the density of states, per eV and atom and averaged over about 0.1 eV, is highest (0.93) at −1.10 eV. It stays above half of that from −1.33 to −0.98 eV. Unaveraged, it is under 0.002, as in a gap or a very light band, from about −2.03 to −1.38 eV.", "The remaining notes are on the crystal's structure and ground state.", "A distortion to a lower symmetry strains the crystal by up to 1.1% and shifts atoms by up to 0.01 Å, which is averaged out in the structure that is given."]}, "run_times": {"this_property": ["Our DFT code, r²SCAN single point with density of states, 2 runs (10 atoms, 9×9×9 k-mesh, 16×16×16 k-mesh for the density of states, spin-polarised): 32 to 35 s each on 16 vCPUs (AMD EPYC).", "Of these, the runs added for the analysis of the shells (methods run: r²SCAN) used 8.5 vCPU-minutes.", "Of these, the runs added for the analysis of the Fermi level (methods run: r²SCAN) used 9.3 vCPU-minutes.", "A calculation may also rest on runs that weren't added for it."]}}